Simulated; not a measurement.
{"material": "amorphous SiO₂/largely crystalline HfO₂ with an oxide layer of 50% Sn and 50% W, at 10.9×10¹⁴ cations/cm²", "family": "thinner and thicker dipole layers between amorphous silica and largely crystalline hafnia", "design": {"dopant": "W", "codopant": "Sn", "share": 50, "cations": 12}, "added_cations_1e14_per_cm2": {"Sn": 5.44, "W": 5.44}, "method": "Learned potentials made this structure. NEP89 quenched the two films, and PET-MAD relaxed them, and then, with every mass set to 25 u, melted the middle of the stack at 5000 K, held it at 3200 K for 4.5 ps, cooled it to 1400 K in 9 ps and then to 100 K, and relaxed it. r²SCAN at 500 eV (PAW, Γ point, dipole correction) then relaxed it for up to 12 steps, towards 0.12 eV/Å. Atoms tagged 0 stayed where the potentials put them, and those tagged 2 moved as one body. The undoped stacks' and crystalline oxides' values were calculated beforehand in the DFT code, with the same PAW files. A threshold shift is the vacuum step of a blank, which is the same stack with a layer of HfO₂, less this stack's. The blank's layer has as many cations as this one. What HSE06 adds to the blank is taken from a blank with eight. No cell was tested for whether bonds still join the silica to the hafnia.", "check_against_measurements": "At this dose the method failed its check. With La, Al and Y, mean shifts from the blank were 0.37 V off, where predicting no shift gives 0.29, though the three came out in the measured order. From the stack with no layer, which wasn't the check's zero, they were 0.20 V off. The measured values were interpolated or scaled from other doses, and the other elements and quantities are unchecked at this one. No measured shift was compared for Sn. No measured shift was compared for W.", "limits": "There is no silicon channel, gate metal or fixed charge, and the layer was put at the interface by hand. The potentials have no explicit long-range electrostatics. PET-MAD's energies favour large dipoles more than r²SCAN's do, so it probably exaggerates differences between layers. The slab's free faces can set its gap. The melt's height is fixed by an assumed volume for each oxide, which the added thickness mostly repeats.", "note": "This is one small glass. Its step scatters from glass to glass by 0.6 to 1.2 V, depending on the layer, so only the mean of many is a prediction. A state's shares are as the DFT code divides it among the atoms, and another division would give other shares.", "zero_of_the_shifts": "The blank only adds HfO₂ to HfO₂, which should shift nothing, yet its vacuum step lies 0.41 ± 0.05 V from that of the stack with no layer, for an unknown cause. So the zero of these shifts is unsure by about that much, and those from the blank were mostly more negative than the measured ones.", "threshold_shift_of_all_cells_V": {"mean": -0.424, "standard_error": 0.084, "cells": 115, "mean_from_the_stack_with_no_layer": -0.031}, "r2SCAN": {"vacuum_step_hafnia_less_silica_eV": -1.62, "slab_gap_eV": 2.893, "highest_filled_state_shares": {"O": 0.94, "Si": 0.0, "Hf": 0.05, "Sn": 0.0, "W": 0.0}, "lowest_empty_state_shares": {"O": 0.4, "Si": 0.01, "Hf": 0.03, "Sn": 0.03, "W": 0.54}, "threshold_shift_V": -0.311, "largest_force_left_eV_per_angstrom": 0.112, "dopants": {"Sn": {"effective_coordination_number": 4.52, "oxygen_bond_angstrom": 1.977, "share_of_its_oxygens_on_Si": 0.33, "share_of_its_oxygens_on_Hf": 0.29}, "W": {"effective_coordination_number": 4.48, "oxygen_bond_angstrom": 1.829, "share_of_its_oxygens_on_Si": 0.04, "share_of_its_oxygens_on_Hf": 0.61}}, "Si_O_Si_bridges": 43, "oxygens_on_one_Si": 10, "O_O_bonds": 0}, "structure_from_the_learned_potentials": {"cell_angstrom": [10.5, 10.5, 32.0], "elements": "O O O Si O Si O Si O O O Si Si O Si O Si O O Si O O O Si Si O O O Si Si O Si O Si O Si O Si O Si O O Si O Si O O O O Si O O O O O O O O O O Si O Si O Si O O O O O Si O O O O O Hf O Hf Hf Hf Hf O O O O Hf O O Hf O O Hf O O Hf O O Hf O O O Hf O O O O Hf O Hf Hf O O O Hf O Hf O Hf O Hf O O Hf O O O O O O O O O O Hf Hf O Hf O Hf O O Hf O O O Sn Sn W W O O O O O O O O O O O O O O W O W O Sn O O W Sn O O O O W O O O Sn O Sn O O", "tags": "000101100101110000010110110111000110101010011011010010101100001101010001111121112211212122222212221121112121221222111212111222212112112122122112111111111111111111111111111111111111111111", "positions_angstrom": [[5.747, 2.725, 7.758], [1.735, 3.892, 5.789], [0.318, 4.396, 7.936], [6.081, 3.27, 9.243], [6.294, 5.914, 7.618], [2.355, 4.772, 13.567], [2.18, 4.012, 9.908], [0.259, 4.372, 6.308], [9.318, 0.576, 5.528], [3.364, 4.568, 12.258], [5.131, 6.697, 5.522], [9.059, 10.5, 11.318], [1.102, 5.026, 9.232], [8.272, 4.978, 12.487], [8.843, 1.992, 6.188], [10.344, 5.91, 5.905], [7.461, 5.685, 8.72], [9.013, 8.357, 6.167], [1.593, 8.544, 7.892], [6.979, 8.187, 10.51], [6.5, 4.325, 5.567], [5.97, 8.985, 9.519], [2.289, 8.429, 15.669], [5.953, 2.95, 6.169], [2.773, 7.792, 8.786], [4.775, 10.412, 11.286], [3.918, 0.04, 8.754], [10.349, 5.23, 10.204], [0.419, 8.683, 12.84], [4.516, 9.584, 9.902], [9.634, 3.344, 5.698], [9.035, 6.769, 6.369], [1.346, 0.962, 8.56], [3.51, 3.836, 10.807], [8.633, 9.538, 16.107], [6.416, 5.857, 5.989], [10.372, 10.009, 12.13], [2.049, 9.017, 6.409], [7.425, 2.313, 14.608], [10.226, 0.905, 8.591], [7.314, 6.691, 9.979], [4.352, 7.884, 7.861], [3.193, 3.701, 6.517], [2.044, 6.376, 9.055], [2.778, 7.879, 14.243], [0.735, 9.336, 5.552], [3.325, 8.478, 10.14], [7.542, 10.118, 21.16], [9.304, 1.963, 7.757], [5.078, 1.505, 11.323], [8.743, 6.346, 7.942], [9.842, 10.011, 7.864], [0.865, 4.375, 13.035], [4.4, 3.028, 5.604], [8.238, 9.183, 10.804], [3.531, 5.275, 6.998], [4.889, 4.203, 9.938], [2.632, 3.963, 14.927], [7.236, 1.981, 5.853], [2.794, 10.474, 6.516], [9.833, 9.723, 6.264], [7.792, 6.409, 5.414], [7.024, 1.249, 13.475], [5.711, 1.883, 12.743], [3.943, 6.858, 6.624], [9.626, 0.895, 10.099], [7.516, 4.09, 9.037], [10.464, 7.39, 12.022], [2.828, 7.73, 5.811], [3.059, 2.506, 7.64], [2.815, 0.906, 7.869], [6.167, 1.95, 10.183], [2.174, 7.805, 22.907], [0.358, 4.997, 20.966], [3.791, 0.026, 17.245], [7.966, 4.264, 16.518], [0.451, 5.531, 26.156], [4.545, 3.434, 16.87], [2.702, 4.016, 16.937], [0.495, 6.483, 22.452], [2.202, 8.196, 25.051], [7.45, 5.532, 26.156], [9.241, 3.498, 19.09], [2.06, 2.661, 22.951], [7.452, 6.784, 24.572], [5.676, 0.274, 19.518], [9.2, 8.195, 25.054], [9.649, 1.94, 16.771], [7.449, 4.06, 24.768], [5.698, 2.944, 25.058], [0.45, 9.31, 24.768], [9.199, 4.384, 26.583], [7.452, 0.28, 26.162], [7.448, 1.534, 24.58], [8.985, 8.882, 18.969], [0.451, 0.279, 26.162], [5.705, 9.632, 26.583], [2.2, 4.382, 26.585], [0.476, 1.214, 22.47], [0.456, 4.438, 16.964], [7.453, 9.313, 24.764], [5.42, 0.164, 22.253], [7.446, 6.398, 22.526], [2.282, 0.094, 22.553], [5.695, 1.576, 26.534], [7.393, 4.875, 21.113], [2.199, 6.824, 26.523], [5.54, 4.079, 21.273], [5.7, 6.827, 26.525], [3.949, 5.532, 26.154], [7.389, 1.122, 22.512], [3.947, 4.059, 24.765], [9.198, 9.631, 26.586], [9.202, 1.574, 26.534], [9.137, 3.885, 21.239], [7.66, 7.667, 20.899], [9.419, 0.036, 17.602], [2.198, 1.572, 26.536], [4.025, 6.678, 22.378], [5.698, 4.386, 26.58], [5.847, 9.017, 20.94], [8.465, 0.952, 19.044], [3.711, 2.951, 21.167], [2.198, 2.942, 25.06], [0.45, 6.783, 24.57], [3.951, 6.784, 24.57], [2.203, 9.63, 26.581], [3.913, 8.347, 21.08], [9.203, 6.825, 26.528], [9.212, 2.647, 22.855], [4.434, 5.601, 20.755], [0.45, 1.532, 24.578], [9.252, 0.123, 22.809], [5.672, 5.407, 22.916], [9.198, 2.944, 25.059], [3.856, 1.4, 22.496], [3.947, 1.533, 24.578], [5.703, 8.196, 25.051], [5.692, 2.636, 22.904], [3.953, 0.279, 26.161], [3.955, 9.312, 24.767], [7.521, 2.298, 20.903], [9.29, 9.131, 21.335], [0.45, 4.059, 24.768], [2.318, 4.202, 19.367], [2.342, 6.354, 13.939], [6.047, 8.644, 13.618], [1.978, 7.636, 17.402], [9.218, 7.792, 15.678], [7.764, 7.494, 18.764], [10.187, 8.544, 14.315], [2.836, 5.946, 17.293], [9.245, 7.892, 22.945], [0.466, 7.802, 20.945], [6.036, 7.957, 19.074], [0.611, 2.573, 20.899], [8.147, 0.882, 12.347], [0.843, 10.333, 17.515], [2.004, 8.789, 13.119], [7.483, 7.525, 14.376], [10.474, 7.572, 16.936], [2.932, 0.458, 20.018], [3.667, 2.242, 11.089], [6.754, 1.762, 17.316], [9.46, 3.609, 17.351], [8.443, 5.94, 19.056], [1.978, 3.864, 21.031], [5.906, 4.763, 14.748], [7.588, 5.489, 14.229], [6.518, 10.394, 14.214], [0.369, 10.345, 20.871], [6.72, 1.635, 19.134], [6.222, 3.192, 15.965], [2.271, 8.817, 18.9], [2.148, 2.158, 17.773], [4.366, 7.995, 14.188], [7.767, 7.325, 16.933], [2.474, 0.445, 18.238], [9.22, 5.371, 22.728], [6.167, 7.879, 11.867], [9.354, 6.049, 14.991], [2.076, 9.163, 21.007], [5.819, 7.942, 22.774], [10.103, 5.487, 12.088], [5.789, 3.166, 19.377], [2.331, 5.295, 22.295]]}, "structure_after_r2SCAN": {"cell_angstrom": [10.5, 10.5, 32.0], "elements": "O O O Si O Si O Si O O O Si Si O Si O Si O O Si O O O Si Si O O O Si Si O Si O Si O Si O Si O Si O O Si O Si O O O O Si O O O O O O O O O O Si O Si O Si O O O O O Si O O O O O Hf O Hf Hf Hf Hf O O O O Hf O O Hf O O Hf O O Hf O O Hf O O O Hf O O O O Hf O Hf Hf O O O Hf O Hf O Hf O Hf O O Hf O O O O O O O O O O Hf Hf O Hf O Hf O O Hf O O O Sn Sn W W O O O O O O O O O O O O O O W O W O Sn O O W Sn O O O O W O O O Sn O Sn O O", "tags": "000101100101110000010110110111000110101010011011010010101100001101010001111121112211212122222212221121112121221222111212111222212112112122122112111111111111111111111111111111111111111111", "positions_angstrom": [[5.747, 2.725, 7.758], [1.735, 3.892, 5.789], [0.318, 4.396, 7.936], [6.093, 3.266, 9.24], [6.294, 5.914, 7.618], [2.556, 4.8, 13.624], [2.227, 4.028, 9.939], [0.259, 4.372, 6.308], [9.318, 0.576, 5.528], [3.497, 4.644, 12.26], [5.131, 6.697, 5.522], [9.178, 10.424, 11.316], [1.13, 5.014, 9.233], [8.489, 5.032, 12.515], [8.843, 1.992, 6.188], [10.344, 5.91, 5.905], [7.461, 5.685, 8.72], [9.013, 8.357, 6.167], [1.593, 8.544, 7.892], [7.029, 8.183, 10.531], [6.5, 4.325, 5.567], [5.986, 8.981, 9.57], [2.528, 8.43, 15.744], [5.953, 2.95, 6.169], [2.783, 7.792, 8.782], [4.767, 10.428, 11.286], [3.918, 0.04, 8.754], [10.393, 5.201, 10.23], [0.664, 8.666, 12.841], [4.522, 9.592, 9.913], [9.634, 3.344, 5.698], [9.035, 6.769, 6.369], [1.346, 0.962, 8.56], [3.571, 3.868, 10.827], [8.965, 9.483, 16.163], [6.416, 5.857, 5.989], [10.506, 9.942, 12.121], [2.049, 9.017, 6.409], [7.625, 2.303, 14.545], [10.226, 0.905, 8.591], [7.307, 6.682, 9.985], [4.352, 7.884, 7.861], [3.193, 3.701, 6.517], [2.055, 6.373, 9.045], [3.002, 7.901, 14.301], [0.735, 9.336, 5.552], [3.331, 8.48, 10.138], [7.813, 9.893, 21.189], [9.304, 1.963, 7.757], [5.124, 1.503, 11.358], [8.743, 6.346, 7.942], [9.842, 10.011, 7.864], [1.053, 4.389, 13.135], [4.4, 3.028, 5.604], [8.341, 9.125, 10.783], [3.531, 5.275, 6.998], [4.918, 4.214, 9.92], [2.896, 3.954, 14.952], [7.236, 1.981, 5.853], [2.794, 10.474, 6.516], [9.833, 9.723, 6.264], [7.792, 6.409, 5.414], [7.166, 1.206, 13.469], [5.828, 1.808, 12.764], [3.943, 6.858, 6.624], [9.684, 0.869, 10.113], [7.516, 4.09, 9.037], [10.824, 7.36, 11.99], [2.828, 7.73, 5.811], [3.059, 2.506, 7.64], [2.815, 0.906, 7.869], [6.179, 1.955, 10.191], [2.442, 7.564, 22.927], [0.612, 4.77, 21.005], [4.152, -0.225, 17.378], [8.31, 4.118, 16.519], [0.722, 5.264, 26.18], [4.861, 3.367, 16.896], [3.014, 3.926, 16.967], [0.744, 6.241, 22.483], [2.474, 7.928, 25.076], [7.721, 5.265, 26.18], [9.491, 3.309, 19.121], [2.33, 2.421, 22.965], [7.723, 6.517, 24.597], [5.988, 0.127, 19.525], [9.472, 7.928, 25.078], [9.972, 1.756, 16.839], [7.72, 3.793, 24.792], [5.969, 2.677, 25.082], [0.721, 9.043, 24.793], [9.47, 4.117, 26.608], [7.723, 0.012, 26.186], [7.72, 1.266, 24.605], [9.279, 8.675, 19.017], [0.722, 0.011, 26.187], [5.976, 9.365, 26.608], [2.472, 4.115, 26.61], [0.74, 0.99, 22.496], [0.79, 4.235, 17.046], [7.724, 9.046, 24.789], [5.688, -0.072, 22.27], [7.721, 6.172, 22.545], [2.538, -0.148, 22.626], [5.967, 1.309, 26.559], [7.671, 4.671, 21.13], [2.47, 6.557, 26.548], [5.82, 3.868, 21.321], [5.972, 6.56, 26.55], [4.22, 5.264, 26.178], [7.658, 0.894, 22.533], [4.218, 3.791, 24.79], [9.47, 9.363, 26.611], [9.473, 1.307, 26.559], [9.395, 3.662, 21.282], [7.95, 7.44, 20.894], [9.785, -0.149, 17.718], [2.469, 1.305, 26.561], [4.301, 6.449, 22.409], [5.969, 4.119, 26.604], [6.123, 8.8, 20.974], [8.763, 0.778, 19.084], [3.987, 2.754, 21.198], [2.47, 2.674, 25.085], [0.721, 6.516, 24.595], [4.222, 6.517, 24.595], [2.474, 9.362, 26.606], [4.193, 8.138, 21.136], [9.474, 6.558, 26.552], [9.492, 2.398, 22.878], [4.719, 5.398, 20.788], [0.721, 1.264, 24.603], [9.529, -0.12, 22.825], [5.943, 5.169, 22.955], [9.47, 2.676, 25.084], [4.119, 1.155, 22.494], [4.219, 1.266, 24.603], [5.974, 7.928, 25.076], [5.959, 2.385, 22.921], [4.224, 0.012, 26.186], [4.226, 9.044, 24.792], [7.802, 2.088, 20.94], [9.565, 8.904, 21.36], [0.722, 3.791, 24.793], [2.602, 4.054, 19.412], [2.547, 6.378, 14.012], [6.278, 8.613, 13.707], [2.278, 7.555, 17.444], [9.511, 7.742, 15.711], [8.022, 7.306, 18.784], [10.444, 8.472, 14.311], [3.125, 5.859, 17.317], [9.507, 7.64, 22.957], [0.742, 7.571, 20.982], [6.3, 7.787, 19.084], [0.91, 2.346, 20.9], [8.263, 0.799, 12.34], [1.217, 10.231, 17.676], [2.236, 8.835, 13.185], [7.748, 7.505, 14.394], [10.777, 7.493, 16.958], [3.296, 0.286, 20.163], [3.734, 2.292, 11.18], [7.06, 1.659, 17.311], [9.767, 3.431, 17.39], [8.64, 5.713, 18.99], [2.259, 3.648, 21.058], [6.19, 4.767, 14.871], [7.854, 5.464, 14.288], [6.716, 10.378, 14.283], [0.66, 10.122, 20.895], [7.028, 1.482, 19.133], [6.535, 3.129, 15.995], [2.582, 8.647, 19.007], [2.608, 2.01, 17.851], [4.594, 7.991, 14.287], [8.065, 7.248, 16.935], [2.869, 0.308, 18.367], [9.477, 5.119, 22.774], [6.282, 7.91, 11.931], [9.632, 5.996, 15.012], [2.349, 8.924, 21.091], [6.111, 7.7, 22.781], [10.332, 5.492, 12.125], [6.086, 2.995, 19.415], [2.597, 5.066, 22.324]]}, "run_times": ["melt and quench of 2 cells with the learned potential PET-MAD, 64 runs (186 atoms): 2,515 to 9,291 s each on 4 vCPUs (AMD EPYC, Intel Xeon).", "r²SCAN relaxation, 127 runs (186 atoms): 167 to 864 s each on 16 vCPUs (AMD EPYC, Intel Xeon).", "HSE06 single point, 4 runs (186 atoms): 613 to 890 s each on 16 vCPUs (AMD EPYC)."]}